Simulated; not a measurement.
{"material": "amorphous Sn₀.₆Nb₀.₄O₁.₃₄N₀.₅₇ on Si", "family": "amorphous insulators on silicon, germanium and other cubic channels", "design": {"channel": "Si", "host": "Sn", "guest": "Nb", "share": 0.4, "nitrogen": 0.3}, "what": "one cell of amorphous Sn₀.₆Nb₀.₄O₁.₃₄N₀.₅₇", "formula": "Nb15Sn22N21O50", "method": "Quenched from the melt with the learned potential PET-MAD, which also gave the vibrations, and relaxed with its cell in r²SCAN (our DFT code). The gap with vibrations is from one snapshot, so its difference from the gap at rest is noisy. A gap is at Γ. It passes over one filled level for every 20 anions, and up to as many empty ones that are spread over fewer than ten atoms. The optical permittivity is from r²SCAN in VASP.", "check_against_measurements": {"summary": "This method failed its check, against internal photoemission from one group on 12 channels and photoemission from seven groups on silicon. Between channels, a change in the insulator's conduction edge over the channel's valence edge was 0.68 eV off (root mean square), where 0.5 was allowed and predicting no change gives 0.70. A change of insulator was 0.69 eV off for electrons, against 0.64, and 0.87 for holes, against 0.92. Without silica, both were about twice as far off as predicting no change. Against internal photoemission, the conduction edges of insulators other than silica lay 0.5 eV too low on silicon, on average, and 0.5 eV too high on germanium. Barriers for holes were 0.7 eV too high on average, and Al₂O₃'s and HfO₂'s on silicon 0.9 to 2.3 eV too high. Nine of the alloy channels weren't compared, SiGe among them. The channel's gap, which the barrier for electrons subtracts, is unchecked, as are the density, the permittivity and the bonds.", "properties": {}}, "caveats": ["By our own rule, a cell is partly crystallised if its cations' strongest Bragg peak is over half a perfect crystal's. Glassy ones have 0.15 to 0.4 of it, and some lie between.", "The hybrid's gaps of these glasses can miss those of real films by about 2 eV either way. Silica's is 9.9 eV against a measured 8.9 (Afanas'ev and Stesmans, 2000)."], "quench_ps": 15.3, "partly_crystallised": false, "density_g_cm3": 5.33, "optical_permittivity_zz": 5.128, "gap_ev": {"r2scan": 2.188, "hse06": 2.983, "dielectric_dependent_pbe0": 3.29, "dielectric_dependent_pbe0_with_vibrations": 3.137}, "cations": {"Nb": {"anions_around": 5.533, "median_bond_angstrom": 1.991}, "Sn": {"anions_around": 5.227, "median_bond_angstrom": 2.089}}, "largest_force_left_ev_angstrom": 0.031, "structure_from_learned_potential": {"lattice_angstrom": [[11.654, 0.0, 0.0], [0.0, 11.654, 0.0], [0.0, 0.0, 11.654]], "sites_fractional": [["N", 0.9757, 0.723, 0.6842], ["O", 0.3756, 0.4756, 0.6809], ["Nb", 0.8879, 0.4165, 0.6417], ["O", 0.5527, 0.96, 0.4694], ["N", 0.3849, 0.4624, 0.4182], ["O", 0.0725, 0.4262, 0.992], ["N", 0.0633, 0.7857, 0.4108], ["O", 0.2143, 0.5971, 0.3003], ["N", 0.31, 0.032, 0.2109], ["Sn", 0.5906, 0.6805, 0.7212], ["N", 0.2934, 0.9752, 0.5172], ["Sn", 0.5634, 0.2119, 0.9639], ["N", 0.0181, 0.0623, 0.592], ["Sn", 0.2118, 0.5267, 0.9668], ["O", 0.8575, 0.6846, 0.4452], ["O", 0.0249, 0.8481, 0.1889], ["O", 0.7244, 0.6098, 0.0924], ["O", 0.7399, 0.6661, 0.6401], ["Sn", 0.1978, 0.4458, 0.7106], ["O", 0.7039, 0.1862, 0.0692], ["O", 0.7702, 0.9985, 0.6817], ["O", 0.6412, 0.7289, 0.3988], ["Sn", 0.5531, 0.5558, 0.0359], ["Sn", 0.0571, 0.1951, 0.7099], ["Sn", 0.4518, 0.9656, 0.1102], ["Nb", 0.1189, 0.7005, 0.215], ["N", 0.725, 0.7741, 0.8594], ["O", 0.9931, 0.505, 0.561], ["Sn", 0.9012, 0.8128, 0.3185], ["N", 0.4636, 0.7947, 0.7465], ["Sn", 0.7351, 0.9526, 0.8394], ["Sn", 0.4506, 0.4181, 0.835], ["Sn", 0.6962, 0.7814, 0.0522], ["Nb", 0.1542, 0.9612, 0.2023], ["Nb", 0.8491, 0.5226, 0.184], ["O", 0.7543, 0.1766, 0.4885], ["O", 0.9046, 0.0566, 0.1677], ["N", 0.6178, 0.9687, 0.0318], ["O", 0.4579, 0.1434, 0.0851], ["Nb", 0.7416, 0.048, 0.137], ["N", 0.7552, 0.8538, 0.2082], ["N", 0.8599, 0.9695, 0.4233], ["Sn", 0.9255, 0.3856, 0.9155], ["Nb", 0.3411, 0.4961, 0.2538], ["O", 0.2336, 0.8191, 0.2263], ["O", 0.8374, 0.4166, 0.0606], ["O", 0.1572, 0.5903, 0.8124], ["Nb", 0.7259, 0.6062, 0.4683], ["Nb", 0.3238, 0.2031, 0.1794], ["O", 0.2423, 0.4514, 0.1254], ["Nb", 0.6266, 0.8894, 0.3436], ["N", 0.1008, 0.0325, 0.3392], ["N", 0.5236, 0.3883, 0.9949], ["Nb", 0.1006, 0.3398, 0.1497], ["O", 0.1507, 0.6584, 0.0681], ["O", 0.1257, 0.1291, 0.8563], ["N", 0.5966, 0.024, 0.9224], ["O", 0.4073, 0.3381, 0.2396], ["Sn", 0.9841, 0.1005, 0.9761], ["Sn", 0.1173, 0.9396, 0.5007], ["O", 0.6037, 0.3176, 0.3764], ["O", 0.5472, 0.5888, 0.5707], ["O", 0.3436, 0.9116, 0.9898], ["N", 0.5314, 0.7313, 0.0304], ["O", 0.2189, 0.2618, 0.6623], ["O", 0.4612, 0.569, 0.1946], ["Sn", 0.336, 0.8529, 0.6396], ["Nb", 0.3863, 0.5718, 0.5412], ["N", 0.0628, 0.9146, 0.8541], ["O", 0.9074, 0.2644, 0.33], ["O", 0.4136, 0.158, 0.3495], ["O", 0.2068, 0.5634, 0.5781], ["O", 0.5674, 0.5542, 0.8328], ["Sn", 0.8484, 0.6616, 0.7895], ["O", 0.667, 0.0533, 0.2758], ["Nb", 0.4564, 0.3005, 0.414], ["Nb", 0.0804, 0.7518, 0.8087], ["O", 0.2356, 0.2357, 0.0587], ["Nb", 0.8465, 0.0691, 0.5602], ["N", 0.4806, 0.244, 0.8065], ["Sn", 0.3955, 0.9885, 0.3797], ["O", 0.4397, 0.2414, 0.5604], ["O", 0.2487, 0.8059, 0.8385], ["N", 0.8445, 0.4837, 0.7931], ["O", 0.8434, 0.9993, 0.9684], ["Sn", 0.3643, 0.1738, 0.7011], ["O", 0.0467, 0.3699, 0.7506], ["O", 0.906, 0.2506, 0.6279], ["Sn", 0.7704, 0.3323, 0.4075], ["O", 0.9182, 0.2201, 0.8646], ["O", 0.3692, 0.5947, 0.9493], ["O", 0.1654, 0.8126, 0.633], ["N", 0.7653, 0.4953, 0.3199], ["O", 0.3062, 0.016, 0.752], ["O", 0.9449, 0.6569, 0.2254], ["N", 0.4886, 0.8825, 0.2612], ["Nb", 0.2025, 0.9738, 0.8885], ["O", 0.9703, 0.6961, 0.9137], ["O", 0.1888, 0.2719, 0.2689], ["Sn", 0.4054, 0.7626, 0.9122], ["O", 0.1269, 0.0186, 0.0469], ["O", 0.004, 0.4472, 0.2158], ["N", 0.759, 0.4442, 0.5451], ["Sn", 0.063, 0.6664, 0.5423], ["O", 0.0038, 0.231, 0.0885], ["O", 0.3637, 0.7257, 0.514], ["Sn", 0.9428, 0.1018, 0.3278], ["O", 0.2762, 0.3994, 0.8624]]}, "structure_after_r2scan": {"lattice_angstrom": [[12.214, 0.281, 0.013], [0.281, 11.31, 0.028], [0.013, 0.028, 11.507]], "sites_fractional": [["N", 0.978, 0.731, 0.6715], ["O", 0.3699, 0.4895, 0.6932], ["Nb", 0.8954, 0.4221, 0.6364], ["O", 0.5388, 0.9446, 0.4693], ["N", 0.3843, 0.4569, 0.4248], ["O", 0.0807, 0.4203, 0.0028], ["N", 0.0576, 0.7807, 0.3999], ["O", 0.2102, 0.5967, 0.2988], ["N", 0.3092, 0.0286, 0.2129], ["Sn", 0.5977, 0.6702, 0.7217], ["N", 0.2814, 0.9674, 0.5107], ["Sn", 0.5521, 0.2111, 0.9636], ["N", 0.0318, 0.0682, 0.5943], ["Sn", 0.2078, 0.5309, 0.9706], ["O", 0.8439, 0.7064, 0.4319], ["O", 0.0222, 0.8668, 0.1875], ["O", 0.7251, 0.6069, 0.0936], ["O", 0.7385, 0.6691, 0.6293], ["Sn", 0.2008, 0.4507, 0.7094], ["O", 0.6907, 0.1772, 0.0584], ["O", 0.8055, 0.9891, 0.693], ["O", 0.6243, 0.7105, 0.3932], ["Sn", 0.5639, 0.5524, 0.049], ["Sn", 0.0726, 0.1987, 0.7115], ["Sn", 0.4414, 0.9596, 0.1076], ["Nb", 0.1107, 0.7035, 0.2215], ["N", 0.7119, 0.7629, 0.8426], ["O", 0.9898, 0.5077, 0.5449], ["Sn", 0.8967, 0.8302, 0.3119], ["N", 0.4587, 0.7745, 0.7351], ["Sn", 0.7179, 0.9485, 0.8327], ["Sn", 0.439, 0.4323, 0.8501], ["Sn", 0.6944, 0.783, 0.0446], ["Nb", 0.1565, 0.9685, 0.1939], ["Nb", 0.8608, 0.5218, 0.1883], ["O", 0.7521, 0.1773, 0.5173], ["O", 0.8709, 0.0617, 0.173], ["N", 0.5966, 0.9677, 0.0319], ["O", 0.446, 0.1454, 0.0826], ["Nb", 0.7218, 0.0382, 0.1429], ["N", 0.7418, 0.8501, 0.2187], ["N", 0.886, 0.9865, 0.4209], ["Sn", 0.9483, 0.3876, 0.9099], ["Nb", 0.3419, 0.4948, 0.2553], ["O", 0.2242, 0.8177, 0.2213], ["O", 0.8618, 0.4156, 0.0599], ["O", 0.1497, 0.5983, 0.8156], ["Nb", 0.7324, 0.6117, 0.461], ["Nb", 0.3277, 0.2057, 0.1891], ["O", 0.255, 0.4534, 0.1227], ["Nb", 0.6073, 0.8765, 0.3358], ["N", 0.1044, 0.0406, 0.3335], ["N", 0.5178, 0.3895, 0.0074], ["Nb", 0.1098, 0.3395, 0.1647], ["O", 0.1364, 0.6608, 0.069], ["O", 0.1969, 0.1469, 0.8262], ["N", 0.5779, 0.0181, 0.9204], ["O", 0.4186, 0.3355, 0.2421], ["Sn", 0.9658, 0.0449, 0.966], ["Sn", 0.1142, 0.9409, 0.4912], ["O", 0.6002, 0.3123, 0.3877], ["O", 0.5462, 0.577, 0.5751], ["O", 0.3446, 0.9061, 0.9828], ["N", 0.534, 0.7302, 0.0241], ["O", 0.2218, 0.2772, 0.6436], ["O", 0.4538, 0.5727, 0.1981], ["Sn", 0.3286, 0.8497, 0.6412], ["Nb", 0.3949, 0.5701, 0.547], ["N", 0.0763, 0.9434, 0.8319], ["O", 0.8979, 0.2731, 0.358], ["O", 0.4041, 0.1529, 0.3549], ["O", 0.205, 0.561, 0.5726], ["O", 0.567, 0.5455, 0.837], ["Sn", 0.8536, 0.6768, 0.7749], ["O", 0.6371, 0.0468, 0.276], ["Nb", 0.4571, 0.2932, 0.4228], ["Nb", 0.0827, 0.7688, 0.794], ["O", 0.2276, 0.2313, 0.0751], ["Nb", 0.8653, 0.0741, 0.5662], ["N", 0.4674, 0.2539, 0.8128], ["Sn", 0.387, 0.9772, 0.381], ["O", 0.4371, 0.2321, 0.5688], ["O", 0.2518, 0.8109, 0.8223], ["N", 0.8623, 0.4939, 0.7918], ["O", 0.7961, 0.9272, 0.9934], ["Sn", 0.3518, 0.1815, 0.7152], ["O", 0.0553, 0.3791, 0.7488], ["O", 0.9167, 0.254, 0.6331], ["Sn", 0.7566, 0.329, 0.4215], ["O", 0.9699, 0.2125, 0.8703], ["O", 0.3601, 0.5936, 0.9418], ["O", 0.1616, 0.8082, 0.6249], ["N", 0.7722, 0.4931, 0.3207], ["O", 0.3356, 0.0057, 0.7441], ["O", 0.9381, 0.6678, 0.2154], ["N", 0.4766, 0.8663, 0.2561], ["Nb", 0.2153, 0.9849, 0.879], ["O", 0.9666, 0.7362, 0.8946], ["O", 0.2123, 0.302, 0.2845], ["Sn", 0.4091, 0.7561, 0.9026], ["O", 0.1401, 0.0178, 0.0334], ["O", 0.01, 0.4537, 0.2287], ["N", 0.764, 0.4481, 0.5523], ["Sn", 0.0673, 0.6631, 0.5347], ["O", 0.0289, 0.2078, 0.1666], ["O", 0.3599, 0.724, 0.509], ["Sn", 0.9542, 0.1206, 0.3066], ["O", 0.2709, 0.3996, 0.8654]]}, "run_times": ["r²SCAN and HSE06 on the channel's crystal in our DFT code (8 atoms): 26 s on 16 vCPUs (Intel Xeon).", "melt, quench and vibrations of the glass with PET-MAD, 6 runs (108 atoms): 4,852 to 5,040 s each on 4 vCPUs (AMD EPYC).", "r²SCAN relaxation of the glass in our DFT code, 5 runs (108 atoms): 619 to 843 s each on 16 vCPUs (AMD EPYC, Intel Xeon).", "levels of the glass in our DFT code, once with HSE06 and twice with dielectric-dependent PBE0, 5 runs (108 atoms): 309 to 1,122 s each on 16 vCPUs (AMD EPYC, Intel Xeon).", "r²SCAN relaxation of the glass in our DFT code, with no result: 568 s on 16 vCPUs (AMD EPYC).", "melt and quench of the insulator on the channel with PET-MAD, 10 runs (224 atoms): 521 to 1,847 s each on 16 vCPUs (AMD EPYC, Intel Xeon).", "r²SCAN relaxation of the stack in our DFT code, 10 runs (224 atoms): 160 to 383 s each on 16 vCPUs (AMD EPYC, Intel Xeon)."]}